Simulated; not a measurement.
{"formula": "C6H10N18O4", "space_group": "P2_1/c", "property": "relaxed structure and formation energy", "method": {"name": "r²SCAN+rVV10", "program": "dft", "known_error": "On molecular and organic crystals with hydrogen in our tests, none with a Hubbard U, it put 14 formation energies 0.1 eV per atom below their measured enthalpies, and made volumes 5% too small, on average. Its competing phases and elements may have used any of our builds. Put on one zero, their energies agreed within 0.13 meV per atom in nine of ten, but about one magnetic run in fifty ended in another state."}, "notes": ["The hull is built from a list of measured and predicted phases of these elements, in the same method. Most of those were relaxed by a learned potential and then loosely by DFT, which in a few left the potential's cell as it was.", "The formation energy leaves out zero-point energy, which matters with so much hydrogen, and in our tests those of compounds rich in N–H bonds lay 0.06 to 0.19 eV per atom below their measured enthalpies.", "The cohesive energy is relative to free atoms, and not to free molecules.", "An organic compound can lie far above the hull and still keep, since its bonds change only over high barriers.", "The groups are judged by their atoms' distances, and leave out bonds to metals.", "A label such as C1 counts that element's sites, in the structure's order.", "The formation energy is relative to graphite, H₂ molecules, O₂ molecules and N₂ molecules.", "Our list of phases has no other structure of this formula, so none was compared.", "In a crystal of molecules, the gap in r²SCAN+rVV10 was typically 35 to 45% narrower than by G₀W₀ in our tests."], "structure": {"cell": {"a": 9.217, "b": 5.453, "c": 14.808, "beta": 100.77}, "sites": [["C", "4e", 0.0231, 0.0932, 0.4736], ["C", "4e", 0.0779, 0.5858, 0.1107], ["C", "4e", 0.2356, 0.1103, 0.009], ["H", "4e", 0.3166, 0.1025, 0.2174], ["H", "4e", 0.3132, 0.2201, 0.8082], ["H", "4e", 0.3926, 0.6165, 0.8575], ["H", "4e", 0.4722, 0.5931, 0.1154], ["H", "4e", 0.4775, 0.0988, 0.7082], ["O", "4e", 0.0235, 0.5614, 0.6773], ["O", "4e", 0.1986, 0.7085, 0.2519], ["N", "4e", 0.1008, 0.754, 0.1861], ["N", "4e", 0.145, 0.1973, 0.5269], ["N", "4e", 0.177, 0.0889, 0.6094], ["N", "4e", 0.2727, 0.0664, 0.9282], ["N", "4e", 0.2921, 0.5494, 0.5739], ["N", "4e", 0.3551, 0.6358, 0.4435], ["N", "4e", 0.3667, 0.7035, 0.5298], ["N", "4e", 0.3806, 0.1914, 0.271], ["N", "4e", 0.4591, 0.0058, 0.3301]], "relaxed_in": "r²SCAN+rVV10", "before_relaxation": {"source": "a measured one from the Crystallography Open Database", "space_group": "P2_1/c", "cell": {"a": 9.169, "b": 5.57, "c": 14.967, "beta": 100.83}, "sites": [["C", "4e", 0.022, 0.0893, 0.4736], ["C", "4e", 0.0791, 0.5776, 0.1096], ["C", "4e", 0.2333, 0.1064, 0.0082], ["H", "4e", 0.322, 0.107, 0.2309], ["H", "4e", 0.327, 0.239, 0.8025], ["H", "4e", 0.403, 0.613, 0.8557], ["H", "4e", 0.482, 0.577, 0.1224], ["H", "4e", 0.486, 0.096, 0.7026], ["O", "4e", 0.0175, 0.592, 0.6825], ["O", "4e", 0.2044, 0.6956, 0.2498], ["N", "4e", 0.101, 0.7367, 0.187], ["N", "4e", 0.1436, 0.1994, 0.5255], ["N", "4e", 0.177, 0.0953, 0.6085], ["N", "4e", 0.2741, 0.0656, 0.9295], ["N", "4e", 0.2845, 0.5508, 0.573], ["N", "4e", 0.354, 0.638, 0.4454], ["N", "4e", 0.3612, 0.7048, 0.5302], ["N", "4e", 0.382, 0.1836, 0.2735], ["N", "4e", 0.4621, 0.0015, 0.3318]]}}, "values": {"formation_energy_eV_per_atom": 0.073, "energy_above_hull_meV_per_atom": 483, "cohesive_energy_eV_per_atom": 4.33, "band_gap_eV": 2.33, "gap_is_direct": false, "least_direct_gap_eV": 2.41, "density_g_per_cm3": 1.81, "volume_Å3_per_atom": 9.62, "magnetic_order": "none", "covalent_groups_of_non_metals_per_formula_unit": {"C6N14O4": 1, "N2H5": 2}, "dimensions_of_bonding": 0, "is_polar": false, "nearest_neighbours_Å": {"H–N": 1.02, "O–N": 1.22, "C–N": 1.32, "N–N": 1.32}, "neighbours": {"C1": "1 N at 1.37 Å and 2 C at 1.40 and 1.41 Å", "C2": "2 N at 1.32 and 1.43 Å and 1 C at 1.41 Å", "C3": "3 N (2 at 1.33 and 1 at 1.40 Å)", "H1": "1 N at 1.02 Å, facing 1 N at 2.25 Å (N–H···N 148°)", "H2": "1 N at 1.02 Å, facing 1 N at 2.06 Å (N–H···N 152°)", "H3, H4 and H5": "1 N at 1.04 to 1.05 Å, facing 1 N at 1.81 to 1.93 Å (N–H···N 154 to 173°)", "O1 and O2": "1 N at 1.22 to 1.23 Å", "N1": "2 O at 1.22 and 1.23 Å (125° apart) and 1 C at 1.43 Å", "N2": "1 N at 1.34 Å and 2 C at 1.37 and 1.40 Å", "N3, N4 and N5": "1 C at 1.32 to 1.33 Å and 1 N at 1.33 to 1.34 Å (C–N–N 103 to 107°)", "N6 and N7": "2 N at 1.32 to 1.33 Å (110° apart)", "N8": "2 H at 1.02 Å (109° apart) and 1 N at 1.44 Å", "N9": "3 H (2 at 1.04 and 1 at 1.05 Å) and 1 N at 1.44 Å"}, "lowest_mixture_of_other_formulas": [{"formula": "N2", "space_group": "P4_2/mnm", "share_of_atoms": 0.395, "formation_energy_eV_per_atom": -0.047, "structure_is_from": "the Materials Project"}, {"formula": "NH4CH2O2N", "space_group": "Ibam", "share_of_atoms": 0.362, "formation_energy_eV_per_atom": -0.731, "structure_is_from": "the Materials Project"}, {"formula": "NH4HCO3", "space_group": "Pccn", "share_of_atoms": 0.132, "formation_energy_eV_per_atom": -0.965, "structure_is_from": "the Materials Project"}, {"formula": "C", "share_of_atoms": 0.112}], "energy_above_that_mixture_meV_per_atom": 483}, "measured": ["Measured at 173 K: a = 9.169 Å, b = 5.570 Å, c = 14.967 Å and β = 100.83° (Xia et al., ACS applied materials & interfaces, 2019; COD 4517128). The relaxed volume is 2.6% smaller. In the measured cell, the relaxed fractional coordinates put every atom within 0.20 Å of its measured place.", "Measured: volume 9.88 Å³/atom (173 K, diffraction)."], "notes_on_the_results": {"notes": ["DFT reaches this structure both by itself and after a learned potential has taken the relaxation's first steps. No distortion of lower symmetry was looked for, except any that an order of spins or orbitals brings, so the crystal may be unstable against one.", "The strongest bonds, judged by their lengths, form separate C₆O₄N₁₄ and N₂H₅ groups, and the shortest contact between those is H–N at 1.81 Å. That joins two of one kind of part, and not parts of different kinds. Between atoms other than H it is N–N at 2.85 Å.", "No moments survive from a start with parallel spins.", "The band gap is indirect, from a point near k = (0.4, 0, −0.43) to a point near k = (0, 0.4, 0). The least direct gap lies at the zone-boundary point k = (0.5, 0, 0). Here k is in the reciprocal axes of the conventional cell."]}, "run_times": {"relaxation_and_ground_state": ["The learned potential PET-MAD, first guess at the structure, which DFT may not use (76 atoms): 32 s on 4 vCPUs (AMD EPYC).", "r²SCAN+rVV10 single point, 2 runs (76 atoms, 18 k-points, spin-polarised): 16 to 24 s each on 16 vCPUs.", "r²SCAN+rVV10 relaxation, 4 runs (76 atoms): from 32 s (60 k-points, 2 steps) to 43 s (18 k-points, 16 steps) on 16 vCPUs, summing to 2.4 min.", "r²SCAN+rVV10 single point with band energies, 2 runs (76 atoms, 18 k-points): 23 s (bands at 44 k-points) and 35 s (bands at 54 k-points) on 16 vCPUs (Intel Xeon).", "Together these used 66 vCPU-minutes."]}}